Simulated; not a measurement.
{"formula": "Ag2MnGaS4", "space_group": "I-4", "property": "magnetocrystalline anisotropy and orbital moments", "method": {"name": "r²SCAN with spin–orbit coupling, in the projected form, by second variation, summed by tetrahedra", "program": "dft", "known_error": "On 20 ferromagnetic metals in our tests, given their measured structures and orders, it had the measured easy direction for 16 and the anisotropy constant within a factor of two for 10, but another order can reverse its sign. r²SCAN has no unique form for spins that can tilt. On 60 random magnets with small cells, in the DFT code but with smearing, older PAW data and coarser k-meshes, the spin–orbit part in its multicollinear form, which we trust less, differed from the projected form's by a median of 21%, and had the other sign for 6. In the projected form, second variation came within 10% of self-consistent runs for 56 of the 58 of those that had both."}, "notes": ["The anisotropy is for 0 K, and includes the dipolar energy. We haven't tested the orbital moments against measurements.", "An element's sites are numbered as they come in the structure.", "The remaining notes are on the crystal's structure and ground state.", "Without a U, r²SCAN can turn an insulating sulfide or selenide with moments into a metal, as r²SCAN did GaV₄S₈ in our tests, though most such metals had no gap in HSE06 either.", "r²SCAN can give a metal moments that are too large, or that the real one lacks, and can choose the wrong order."], "caution": "The crystal's structure or ground state is in some doubt; see the notes after the results.", "structure": {"cell": {"a": 5.662, "c": 10.79}, "sites": [["Ag", "2a", 0, 0, 0], ["Ag", "2c", 0, 0.5, 0.25], ["Mn", "2b", 0, 0, 0.5], ["Ga", "2d", 0, 0.5, 0.75], ["S", "8g", 0.2181, 0.255, 0.6272]], "relaxed_in": "r²SCAN", "starting_structure": "a calculated one from the Alexandria database"}, "values": {"anisotropy_constant_MJ_per_m3": -0.092, "anisotropy_energy_meV_per_magnetic_atom": -0.1, "easy_plane_at_right_angles_to": "c", "direction_is_clear_of_the_k_point_error": true, "field_that_turns_it_out_of_the_plane_T": 0.86, "spin_magnetisation_T": 0.27, "orbital_moments_μB": {"spins along c": {"Ag1": 0.014, "Ag2": 0.023, "Mn": -0.002, "S": -0.003}, "spins along [110]": {"Ag1": 0.015, "Ag2": 0.011, "Mn": -0.003, "S": -0.003}}}, "ground_state": {"method": "r²SCAN", "program": "dft", "energy_above_hull_meV_per_atom": 41, "magnetic_order": "ferromagnetic"}, "notes_on_the_results": {"notes": ["Spin–orbit coupling is added to the collinear state by second variation. In r²SCAN the spin moments within atomic spheres are Ag1 −0.06, Ag2 −0.07, Mn 3.89, S −0.05 μB.", "The spins lie in the plane at right angles to c. Along c they cost 0.100 meV per magnetic atom more, so K = −0.092 MJ/m³, to within about 0.045 from the k-points and how they are summed.", "In meV per magnetic atom, the energy along [110] less that along c is made of −0.050 from spin–orbit coupling in second variation with smearing, −0.046 from removing the smearing and −0.004 from the dipolar fields between the atoms (without a sample's shape). Half the change in each element's spin–orbit energy is Ag −0.016, Mn −0.045, Ga −0.004, S +0.017. That splits what two elements cause together equally between them, and would add up to the first part if second order were exact. The shares leave out what removing the smearing adds, so they are at best a rough guide to which element causes the anisotropy.", "Orbital moments are means over a site's atoms, projected on orthogonalised (Löwdin) atomic orbitals, in second variation, and positive where parallel to the atom's spin.", "As a magnet it has no easy axis, and so no magnetic hardness.", "The dipolar part is summed over the spin density of the run without spin–orbit coupling. It leaves out each atom's field on itself, taking an atom to be all the points that lie nearest to it. With touching spheres as the atoms, it would be −0.005 meV per magnetic atom, in place of −0.004.", "In its projected form, r²SCAN sees the spin density only along the direction that is being tested, so a tilt of the spins away from that direction has no exchange field.", "The finest k-mesh has 1,960 points. The directions' energies are summed on it by tetrahedra, which have no smearing but converge more slowly with the k-mesh. The density, the spin and orbital moments and the elements' shares have a Gaussian smearing of 0.1 eV. The PAW data and the cutoff, of 528 eV, are the defaults of the DFT code.", "The remaining notes are on the crystal's structure and ground state.", "The Mn ions lie on a symmetry axis and, by a rough count from the net moment, may have their d level partly filled. Uniform strains that split it led to no clearly lower state, but no run started from a Jahn–Teller distortion that alternates from ion to ion. So r²SCAN could have missed a gap that needs such a distortion, or an order of the orbitals or charges."]}, "run_times": {"this_property": ["r²SCAN single point (8 atoms, 245 k-points, spin-polarised): 23 s on 4 vCPUs (Intel Xeon).", "NumPy and SciPy, dipolar sum over the spin density: 4 s on 4 vCPUs (Intel Xeon).", "r²SCAN single point with force-theorem magnetic anisotropy, continued from the converged state (8 atoms, 245 k-points, 1,960-point k-mesh for the non-self-consistent bands, spin-polarised): 3.5 min on 4 vCPUs (Intel Xeon).", "Together these used 16 vCPU-minutes."]}}